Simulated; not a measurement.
{"material": "amorphous SiO₂/largely crystalline HfO₂ with an oxide layer of 75% Ta and 25% Al", "family": "dipole layers between amorphous silica and largely crystalline hafnia", "design": {"dopant": "Al", "codopant": "Ta", "share": 75}, "added_cations_1e14_per_cm2": {"Al": 1.81, "Ta": 5.44}, "method": "Learned potentials made this structure. NEP89 quenched the two films, and PET-MAD relaxed them, and then, with every mass set to 25 u, melted the middle of the stack at 5000 K, held it at 3200 K for 4.5 ps, cooled it to 1400 K in 9 ps and then to 100 K, and relaxed it. r²SCAN at 500 eV (PAW, Γ point, dipole correction) then relaxed it for up to 12 steps, towards 0.12 eV/Å. Atoms tagged 0 stayed where the potentials put them, and those tagged 2 moved as one body. The undoped stacks' and crystalline oxides' values were calculated beforehand in the DFT code, with the same PAW files. A threshold shift is the vacuum step of a blank, which is the same stack with a layer of HfO₂, less this stack's.", "check_against_measurements": "This method missed its check: for six elements, differences between mean shifts were 0.32 V off, where 0.25 was allowed and predicting no change gives 0.44. That supports a large change's direction, and not its size. The other quantities are unchecked. Measured with Al alone, in other stacks: +40 mV for each 10¹⁴/cm² (Suarez-Segovia et al., IEEE Electron Device Letters), and +0.12 V for 0.56 nm of its oxide (Zheng et al., IEEE Transactions on Electron Devices, 2022).", "limits": "There is no silicon channel, gate metal or fixed charge, and the layer was put at the interface by hand. The potentials have no explicit long-range electrostatics. PET-MAD's energies favour large dipoles more than r²SCAN's do, so it probably exaggerates differences between layers. The slab's free faces can set its gap. The melt's height is fixed by an assumed volume for each oxide, which the added thickness mostly repeats.", "note": "This is one small glass. Its step scatters from glass to glass by 0.6 to 1.2 V, depending on the layer, so only the mean of many is a prediction. A state's shares are as the DFT code divides it among the atoms, and another division would give other shares.", "zero_of_the_shifts": "The blank only adds HfO₂ to HfO₂, which should shift nothing, yet its vacuum step lies 0.26 ± 0.05 V from that of the stack with no layer, for an unknown cause. So the zero of these shifts is unsure by about that much, and those from the blank were mostly more negative than the measured ones.", "threshold_shift_of_all_cells_V": {"mean": 0.017, "standard_error": 0.079, "cells": 126, "mean_from_the_stack_with_no_layer": 0.278}, "r2SCAN": {"vacuum_step_hafnia_less_silica_eV": -1.378, "slab_gap_eV": 3.839, "highest_filled_state_shares": {"Si": 0.0, "O": 0.95, "Hf": 0.05, "Al": 0.0, "Ta": 0.0}, "lowest_empty_state_shares": {"Si": 0.0, "O": 0.37, "Hf": 0.05, "Al": 0.0, "Ta": 0.57}, "threshold_shift_V": -0.148, "largest_force_left_eV_per_angstrom": 0.073, "dopants": {"Al": {"effective_coordination_number": 4.45, "oxygen_bond_angstrom": 1.79, "share_of_its_oxygens_on_Si": 0.22, "share_of_its_oxygens_on_Hf": 0.44}, "Ta": {"effective_coordination_number": 4.59, "oxygen_bond_angstrom": 1.906, "share_of_its_oxygens_on_Si": 0.09, "share_of_its_oxygens_on_Hf": 0.61}}, "Si_O_Si_bridges": 44, "oxygens_on_one_Si": 8, "O_O_bonds": 0}, "structure_from_the_learned_potentials": {"cell_angstrom": [10.5, 10.5, 30.0], "elements": "Si Si O O Si O Si O Si Si O O O O O O Si O O Si O O Si O O O O O Si O O O O Si O O Si Si O O Si O Si Si O O Si Si O O O O O O Si O O O O O O O Si O O Si O Si Si O O Si O O O Hf Hf O Hf Hf O Hf Hf O O O O O O Hf O O O O O O O O O Hf Hf O O O Hf Hf O O O Hf O O O O Hf O Hf O O Hf Hf O Hf Hf Hf Hf O O O O O Hf O Hf O O O O O Hf O O O Hf O O O O Al O Ta O O O O Ta O O Ta O O O Ta Ta O Ta O O O Al", "tags": "10101111000111100010000110110000000110011110001110101001110001100001000111221222111212212211122122212112111212222121112212112121112222112121112211111111111111111111111111", "positions_angstrom": [[1.932, 6.095, 12.996], [3.743, 7.962, 6.475], [5.154, 1.039, 18.355], [6.683, 7.696, 8.37], [10.222, 5.226, 10.911], [1.321, 7.899, 9.768], [6.476, 9.766, 12.472], [2.712, 5.62, 9.51], [7.82, 4.75, 7.528], [2.595, 2.684, 7.805], [5.491, 1.182, 6.642], [9.421, 10.022, 16.38], [5.394, 5.431, 12.841], [6.183, 0.301, 13.656], [6.04, 10.105, 10.931], [7.615, 5.301, 9.047], [2.109, 6.927, 8.785], [10.08, 1.79, 8.641], [6.374, 6.745, 10.832], [6.416, 6.373, 9.255], [4.412, 10.348, 8.604], [3.906, 3.559, 8.124], [4.159, 0.345, 7.067], [8.061, 9.594, 12.525], [5.665, 8.296, 12.805], [9.396, 4.462, 7.365], [4.485, 2.747, 12.888], [4.085, 1.2, 10.861], [6.806, 7.455, 6.758], [1.114, 6.364, 7.653], [6.284, 1.548, 9.138], [2.072, 2.208, 9.241], [2.573, 7.153, 5.623], [4.028, 4.717, 9.245], [5.128, 5.672, 8.592], [0.238, 4.061, 9.918], [10.198, 7.966, 9.82], [6.64, 1.864, 7.573], [7.368, 5.939, 6.503], [2.914, 4.796, 12.966], [0.53, 1.513, 12.565], [0.932, 5.813, 11.769], [9.642, 9.33, 12.464], [9.496, 8.738, 6.83], [3.752, 9.564, 6.175], [1.523, 3.654, 7.131], [3.623, 1.418, 12.41], [0.525, 2.475, 9.723], [4.426, 4.197, 10.727], [0.493, 5.216, 5.435], [7.621, 6.637, 13.365], [6.892, 3.44, 7.295], [9.055, 4.577, 11.858], [9.544, 8.254, 8.392], [1.056, 6.641, 6.061], [9.596, 6.522, 10.211], [9.913, 9.112, 10.888], [0.045, 1.729, 11.054], [3.296, 7.754, 8.04], [2.926, 1.389, 6.914], [8.011, 1.134, 7.175], [0.084, 0.041, 13.006], [4.32, 4.295, 12.359], [10.473, 7.84, 5.878], [5.292, 7.533, 6.143], [9.605, 1.288, 7.147], [10.063, 10.273, 6.765], [5.206, 0.542, 9.883], [0.107, 3.94, 6.427], [7.954, 8.522, 6.288], [10.096, 2.412, 6.039], [6.303, 6.736, 12.465], [9.929, 2.979, 18.214], [8.521, 2.549, 20.524], [1.822, 3.888, 22.748], [8.542, 0.387, 24.13], [5.308, 0.401, 20.295], [4.54, 7.393, 22.554], [3.295, 0.39, 24.139], [5.956, 2.139, 23.029], [2.078, 1.897, 12.572], [3.087, 8.614, 17.464], [9.174, 6.91, 14.731], [9.792, 3.892, 22.543], [3.502, 3.48, 17.246], [9.791, 0.39, 22.547], [4.591, 2.143, 24.506], [5.724, 8.98, 20.911], [4.541, 0.393, 22.551], [0.708, 5.64, 23.029], [0.585, 1.909, 20.783], [6.221, 3.648, 18.519], [9.035, 4.894, 14.945], [9.79, 7.391, 22.544], [1.821, 7.391, 22.749], [5.829, 2.26, 20.944], [9.839, 2.142, 24.504], [7.399, 9.14, 24.553], [7.398, 5.635, 24.558], [3.715, 8.748, 14.122], [5.956, 9.14, 23.031], [7.209, 2.907, 13.633], [2.163, 1.563, 18.043], [2.148, 2.14, 24.565], [5.072, 7.284, 20.092], [8.984, 0.554, 20.552], [8.542, 8.243, 19.228], [2.149, 9.14, 24.564], [9.83, 0.388, 18.719], [3.293, 7.39, 24.141], [7.07, 0.389, 22.738], [4.541, 3.897, 22.554], [1.821, 0.39, 22.751], [0.291, 9.458, 20.813], [0.708, 2.139, 23.033], [1.353, 9.359, 18.14], [9.917, 8.651, 17.802], [8.646, 5.152, 20.133], [9.84, 9.136, 24.504], [8.544, 7.386, 24.13], [10.221, 3.728, 20.25], [7.397, 2.137, 24.552], [1.482, 0.248, 19.701], [2.01, 6.144, 19.437], [0.707, 9.139, 23.032], [9.425, 7.002, 20.45], [7.071, 3.89, 22.739], [6.064, 5.651, 20.969], [0.347, 1.999, 16.085], [3.339, 10.488, 19.997], [7.067, 7.387, 22.746], [3.293, 3.889, 24.14], [9.84, 5.637, 24.501], [8.544, 3.887, 24.128], [0.591, 5.619, 20.954], [2.507, 6.608, 17.504], [4.59, 5.64, 24.515], [9.98, 8.108, 13.417], [2.148, 5.64, 24.56], [6.927, 3.893, 20.388], [3.492, 10.285, 16.332], [5.282, 5.665, 16.253], [4.592, 9.142, 24.51], [5.954, 5.637, 23.037], [2.864, 7.428, 12.92], [6.115, 6.318, 18.499], [0.983, 6.126, 14.299], [0.255, 7.07, 18.98], [1.478, 6.489, 15.979], [7.28, 0.188, 19.864], [8.802, 3.771, 13.525], [10.205, 2.556, 13.511], [5.147, 8.248, 15.458], [2.468, 8.04, 15.563], [1.425, 4.152, 19.108], [9.359, 1.292, 16.924], [7.843, 7.544, 16.227], [1.237, 4.717, 16.377], [4.86, 4.712, 17.88], [3.141, 7.729, 19.818], [5.044, 8.434, 18.116], [10.413, 7.311, 16.355], [6.082, 7.335, 16.785], [4.001, 1.444, 17.037], [3.933, 5.286, 19.404], [1.234, 3.23, 17.403], [7.835, 1.721, 15.968], [5.101, 1.989, 15.653], [3.623, 0.012, 13.219], [6.528, 1.66, 14.704]]}, "structure_after_r2SCAN": {"cell_angstrom": [10.5, 10.5, 30.0], "elements": "Si Si O O Si O Si O Si Si O O O O O O Si O O Si O O Si O O O O O Si O O O O Si O O Si Si O O Si O Si Si O O Si Si O O O O O O Si O O O O O O O Si O O Si O Si Si O O Si O O O Hf Hf O Hf Hf O Hf Hf O O O O O O Hf O O O O O O O O O Hf Hf O O O Hf Hf O O O Hf O O O O Hf O Hf O O Hf Hf O Hf Hf Hf Hf O O O O O Hf O Hf O O O O O Hf O O O Hf O O O O Al O Ta O O O O Ta O O Ta O O O Ta Ta O Ta O O O Al", "tags": "10101111000111100010000110110000000110011110001110101001110001100001000111221222111212212211122122212112111212222121112212112121112222112121112211111111111111111111111111", "positions_angstrom": [[1.96, 6.015, 12.896], [3.743, 7.962, 6.475], [5.279, 0.526, 18.175], [6.683, 7.696, 8.37], [10.218, 5.224, 10.866], [1.33, 7.903, 9.761], [6.489, 9.622, 12.379], [2.718, 5.62, 9.504], [7.82, 4.75, 7.528], [2.595, 2.684, 7.805], [5.491, 1.182, 6.642], [9.594, 9.532, 16.19], [5.44, 5.327, 12.824], [6.282, 0.18, 13.547], [6.058, 10.01, 10.855], [7.615, 5.301, 9.047], [2.109, 6.927, 8.785], [10.08, 1.79, 8.641], [6.395, 6.707, 10.832], [6.416, 6.373, 9.255], [4.412, 10.348, 8.604], [3.906, 3.559, 8.124], [4.159, 0.345, 7.067], [8.05, 9.316, 12.426], [5.651, 8.189, 12.768], [9.396, 4.462, 7.365], [4.502, 2.665, 12.888], [4.113, 1.134, 10.877], [6.806, 7.455, 6.758], [1.114, 6.364, 7.653], [6.284, 1.548, 9.138], [2.072, 2.208, 9.241], [2.573, 7.153, 5.623], [4.028, 4.717, 9.245], [5.128, 5.672, 8.592], [0.195, 4.061, 9.853], [10.212, 7.983, 9.813], [6.64, 1.864, 7.573], [7.368, 5.939, 6.503], [2.943, 4.72, 12.914], [0.54, 1.473, 12.591], [0.997, 5.771, 11.641], [9.652, 9.258, 12.426], [9.496, 8.738, 6.83], [3.752, 9.564, 6.175], [1.523, 3.654, 7.131], [3.668, 1.303, 12.438], [0.528, 2.48, 9.718], [4.441, 4.145, 10.703], [0.493, 5.216, 5.435], [7.65, 6.564, 13.361], [6.892, 3.44, 7.295], [9.086, 4.577, 11.847], [9.544, 8.254, 8.392], [1.056, 6.641, 6.061], [9.586, 6.557, 10.236], [9.981, 9.171, 10.85], [0.102, 1.759, 11.078], [3.296, 7.754, 8.04], [2.926, 1.389, 6.914], [8.011, 1.134, 7.175], [-0.067, 0.052, 13.028], [4.352, 4.204, 12.335], [10.473, 7.84, 5.878], [5.292, 7.533, 6.143], [9.605, 1.288, 7.147], [10.063, 10.273, 6.765], [5.223, 0.513, 9.873], [0.107, 3.94, 6.427], [7.954, 8.522, 6.288], [10.096, 2.412, 6.039], [6.331, 6.644, 12.458], [10.108, 2.421, 17.987], [8.65, 1.907, 20.297], [1.923, 3.253, 22.542], [8.643, -0.248, 23.923], [5.431, -0.236, 20.069], [4.641, 6.757, 22.348], [3.396, -0.246, 23.933], [6.057, 1.503, 22.823], [2.112, 1.722, 12.647], [3.198, 8.181, 17.369], [9.286, 6.803, 14.652], [9.894, 3.256, 22.337], [3.57, 3.024, 17.027], [9.893, -0.246, 22.341], [4.692, 1.507, 24.299], [5.84, 8.363, 20.731], [4.642, -0.243, 22.345], [0.81, 5.004, 22.823], [0.731, 1.336, 20.608], [6.33, 3.11, 18.321], [9.024, 4.803, 14.929], [9.891, 6.755, 22.338], [1.922, 6.756, 22.543], [5.937, 1.619, 20.738], [9.94, 1.506, 24.297], [7.5, 8.505, 24.347], [7.5, 5.0, 24.352], [3.794, 8.587, 14.123], [6.057, 8.504, 22.825], [7.277, 2.778, 13.607], [2.338, 1.074, 17.892], [2.25, 1.504, 24.358], [5.152, 6.661, 19.953], [9.069, -0.096, 20.343], [8.657, 7.774, 19.238], [2.251, 8.504, 24.358], [9.949, -0.135, 18.525], [3.395, 6.754, 23.935], [7.172, -0.246, 22.532], [4.642, 3.261, 22.348], [1.922, -0.246, 22.545], [0.447, 8.909, 20.601], [0.809, 1.503, 22.827], [1.431, 8.857, 17.97], [9.968, 8.189, 17.726], [8.749, 4.506, 19.908], [9.941, 8.5, 24.298], [8.646, 6.75, 23.924], [10.345, 3.112, 20.029], [7.499, 1.501, 24.346], [1.616, -0.292, 19.522], [2.095, 5.605, 19.242], [0.808, 8.503, 22.826], [9.496, 6.355, 20.27], [7.172, 3.254, 22.533], [6.171, 5.006, 20.764], [0.616, 1.483, 15.875], [3.481, 9.769, 19.606], [7.169, 6.752, 22.539], [3.395, 3.254, 23.934], [9.941, 5.001, 24.294], [8.645, 3.251, 23.922], [0.682, 5.006, 20.751], [2.611, 6.192, 17.357], [4.692, 5.004, 24.309], [10.085, 8.021, 13.326], [2.249, 5.004, 24.354], [7.042, 3.245, 20.19], [3.668, 9.827, 16.108], [5.481, 5.205, 16.062], [4.694, 8.506, 24.304], [6.055, 5.001, 22.83], [2.873, 7.356, 12.863], [6.221, 5.79, 18.323], [0.963, 5.926, 14.17], [0.319, 6.539, 18.821], [1.562, 6.112, 15.85], [7.367, -0.404, 19.608], [8.832, 3.714, 13.489], [10.289, 2.571, 13.536], [5.248, 7.812, 15.348], [2.567, 7.66, 15.478], [1.547, 3.606, 18.905], [9.586, 0.811, 16.702], [7.986, 7.305, 16.27], [1.335, 4.315, 16.187], [5.024, 4.216, 17.649], [3.223, 7.122, 19.764], [5.147, 7.918, 18.014], [10.526, 6.921, 16.281], [6.2, 6.908, 16.653], [4.128, 0.987, 16.888], [4.035, 4.747, 19.154], [1.429, 2.783, 17.152], [8.079, 1.351, 15.782], [5.295, 1.692, 15.625], [3.724, -0.114, 13.227], [6.7, 1.459, 14.63]]}, "run_times": ["melt and quench of 2 cells with the learned potential PET-MAD, 64 runs (170 atoms): 2,696 to 5,265 s each on 4 vCPUs (AMD EPYC, Intel Xeon).", "r²SCAN relaxation, 128 runs (170 atoms): 122 to 1,030 s each on 16 vCPUs (AMD EPYC, Intel Xeon).", "HSE06 single point, 4 runs (170 atoms): 577 to 1,175 s each on 16 vCPUs (Intel Xeon)."]}